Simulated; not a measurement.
{"formula": "Sr2Co(BO3)2", "space_group": "C2/m", "property": "lattice thermal conductivity", "of": {"temperature_K": 600}, "method": {"name": "the phonons' Boltzmann equation with three-phonon, four-phonon and isotope scattering but none by spins, and wave-like tunnelling between branches, on forces from r²SCAN+U", "program": "The DFT code, phono3py 4.13 and FourPhonon 1.3, with our own scripts for the force constants and the isotopes' scattering", "known_error": "In our test of r²SCAN near 300 K on 7 crystals with such strongly damped phonons, it was typically a factor of 1.4 from the measured value, and mostly too low. None of those was a metal or a magnet, or held hydrogen. Our tests used an earlier version of our scripts."}, "notes": ["Those differ slightly, which adds to the error of any difference between the runs, and can by itself fail a check.", "The crystal is taken as perfectly ordered, and any mixing of its elements on one kind of site, as in a solid solution, would usually lower the conductivity, and greatly if their masses differ widely.", "The conductivity is a mean over directions, for the perfect lattice as it is at 0 K, whether or not that survives to this temperature.", "The force constants were fitted to the forces in 64 randomly displaced supercells, with Born charges found by perturbation theory with PBEsol+U, on the crystal as relaxed in that, with a U of 3.32 eV on Co.", "The strongest bonds set the cubic forces' share, which says little of a loosely held atom.", "The carriers' medians are weighted by the heat that each mode carries, and that of the free path needn't be the product of the other two. These medians follow whichever modes still carry the heat, so more scattering can raise them.", "Branches are counted from the lowest at each wavevector.", "The phonons' mesh has 810 wavevectors, and a listed mode's share of the heat is that of all its equivalent wavevectors together. The modes nearest Γ also stand for the longer waves that the mesh misses, so their shares, and those of the lowest frequencies, depend on the mesh.", "Tunnelling between branches is in the conductivity, and is left out of the shares of the heat and of the medians.", "The grains' walls are taken to scatter every phonon. The values by axis within one grain have the bulk crystal's tunnelling.", "An element's sites are numbered in the order in which the structure lists them.", "The heat capacity and the diffusivity too are the vibrations' alone.", "Wavevectors q are in the reciprocal axes of the conventional cell.", "The remaining notes are on the crystal's structure and ground state.", "In our tests on oxides, the gap in r²SCAN with a U missed measured ones by 0.5 eV on average, and was about as often too wide as too narrow.", "r²SCAN+U can choose the wrong magnetic order, or give one to a crystal that really has none."], "caution": "Some of these results are doubtful; see the notes after them.", "structure": {"cell": {"a": 9.06, "b": 5.142, "c": 6.119, "beta": 118.11}, "sites": [["Sr", "4i", 0.2077, 0, 0.6862], ["Co", "2a", 0, 0, 0], ["B", "4i", 0.4407, 0, 0.2377], ["O", "4i", 0.2721, 0, 0.1599], ["O", "8j", 0.0285, 0.269, 0.2752]], "relaxed_in": "r²SCAN+U (U = 2.3 eV on Co)", "starting_structure": "a calculated one from the Open Quantum Materials Database"}, "values": {"conductivity_W_per_m_K": 2.0, "conductivity_by_axis_W_per_m_K": {"a": 2.0, "b": 2.1, "c": 1.8}, "principal_conductivities_W_per_m_K": [1.7, 2.0, 2.1], "isotopically_pure_conductivity_W_per_m_K": 2.0, "conductivity_in_100_nm_grains_W_per_m_K": 1.8, "conductivity_by_axis_within_one_100_nm_grain_W_per_m_K": {"a": 1.9, "b": 1.9, "c": 1.7}, "frequency_below_which_heat_is_carried_in_100_nm_grains_cm-1": {"50%": 78, "90%": 286}, "percent_of_heat_by_the_lowest_three_branches_in_100_nm_grains": 65, "lattice_thermal_diffusivity_mm2_per_s": 0.62, "isochoric_heat_capacity_MJ_per_m3_K": 3.16, "heat_carriers": {"median_free_path_nm": 5.5, "median_speed_km_per_s": 2.8, "median_lifetime_ps": 1.8, "percent_of_heat_capacity_that_carries_half_the_heat": 1.1}, "frequency_below_which_heat_is_carried_cm-1": {"50%": 72, "90%": 269}, "percent_of_heat_by_frequency_cm-1": {"0 to 100": 65, "100 to 200": 19, "200 to 300": 8, "300 to 400": 3, "400 to 500": 0, "500 to 600": 1, "over 600": 5}, "percent_of_heat_by_branch": {"1": 26, "2": 20, "3": 22, "4": 3, "5": 3, "6": 2, "7 to 33": 23}, "modes_that_carry_the_most_heat": [{"branch": 3, "at": "q = (0, 1/9, 0)", "equivalent_wavevectors": 2, "frequency_cm-1": 54, "speed_km_per_s": 7.2, "lifetime_ps": 5.3, "percent_of_heat": 2.8}, {"branch": 3, "at": "q = (0, 1/9, 1/9)", "equivalent_wavevectors": 4, "frequency_cm-1": 59, "speed_km_per_s": 6.4, "lifetime_ps": 3.9, "percent_of_heat": 2.7}, {"branch": 3, "at": "q = (0, 0, 1/9)", "equivalent_wavevectors": 2, "frequency_cm-1": 37, "speed_km_per_s": 5.3, "lifetime_ps": 9.8, "percent_of_heat": 2.5}, {"branch": 1, "at": "q = (1/5, 0, 0)", "equivalent_wavevectors": 2, "frequency_cm-1": 28, "speed_km_per_s": 3.5, "lifetime_ps": 15, "percent_of_heat": 1.9}, {"branch": 2, "at": "q = (0, 1/9, 1/9)", "equivalent_wavevectors": 4, "frequency_cm-1": 36, "speed_km_per_s": 3.5, "lifetime_ps": 7.4, "percent_of_heat": 1.6}, {"branch": 1, "at": "q = (1/5, 1/9, −1/9)", "equivalent_wavevectors": 4, "frequency_cm-1": 29, "speed_km_per_s": 3.1, "lifetime_ps": 9.1, "percent_of_heat": 1.5}, {"branch": 3, "at": "q = (1/5, 1/9, 0)", "equivalent_wavevectors": 4, "frequency_cm-1": 74, "speed_km_per_s": 6.6, "lifetime_ps": 2.0, "percent_of_heat": 1.5}, {"branch": 3, "at": "q = (1/5, 1/9, −1/9)", "equivalent_wavevectors": 4, "frequency_cm-1": 71, "speed_km_per_s": 6.5, "lifetime_ps": 2.0, "percent_of_heat": 1.5}], "heat_capacity_weighted_anharmonic_linewidth_percent_of_frequency": 5.3, "cubic_forces_at_classical_thermal_displacements_percent_of_harmonic": 19, "four_phonon_percent_of_heat_carrying_phonons_scattering": 15, "tunnelling_percent_of_conductivity": 25}, "ground_state": {"method": "r²SCAN+U", "program": "dft", "energy_above_hull_meV_per_atom": 0, "magnetic_order": "antiferromagnetic"}, "notes_on_the_results": {"notes": ["The Born charges and ε∞ were averaged over the lattice's symmetry, which moved the charges by up to 3% of the largest one.", "The isotopes' scattering is by Tamura's formula, with each atom's density of modes from our own sum over 30,303 wavevectors, in place of phono3py's widths.", "The direction of the lowest principal value lies 8° from the normal to a and b.", "The forces are those of the antiferromagnetic state that was calculated, at 0 K. Its spins or orbitals then have less symmetry than the crystal, so the fit averages the force constants over their domains, and misses the harmonic forces by 1.6%. Heat that the spins carry is left out, and so is their scattering of phonons. That scattering would lower the lattice's part, above all where the spins are disordered. In our test at 300 K, MnF₂, MnO and MnTe, and NiO and Fe₂O₃ with a U, came out at 0.7 to 1.4 times their measured conductivities, but Cr₂O₃ at 3.4 times.", "The conductivity would be 14% higher without four-phonon scattering, and unchanged in the relaxation-time approximation.", "Our own correction for the longest sound waves, which phono3py's mesh samples poorly, gives 9% of the conductivity.", "Tunnelling isn't calculated again for the mean values without four-phonon scattering, with one isotope of each element and in grains, but is held at 0.49 W/(m K).", "By the fitted force constants, the lowest optical mode at Γ is 111 cm⁻¹, with 59% of its kinetic energy on Sr and 38% on O (36% on O2); and the lowest mode of the waves that double the cell, at q = (0, 0, 1/2), is 69 cm⁻¹, moving the atoms mostly along a, with 44% of its kinetic energy on Sr, 30% on O (16% on O1 and 13% on O2) and 21% on Co.", "At 600 K its phonons are strongly damped. Heat then also shifts their frequencies, which is left out, and can change the value by a third or more.", "A separate calculation of its harmonic spectrum, by frozen waves, found no imaginary mode at its own wavevectors."]}, "run_times": {"this_property": ["Drawing of randomly displaced supercells: 2 s on 4 vCPUs (AMD EPYC).", "r²SCAN+U single point, 61 runs (spin-polarised): from 38 s (88 atoms, 4 k-points) to 9.1 min (110 atoms, 2×2×2 k-mesh) on 16 vCPUs, summing to 2.6 h.", "r²SCAN+U single point, 7 runs (spin-polarised): from 9.1 min (66 atoms, 4 k-points) to 22 min (88 atoms, 4 k-points) on 16 vCPUs (AMD EPYC), summing to 1.9 h.", "PBEsol+U single point, 3 runs (22 atoms, spin-polarised): from 11 s (48 k-points) to 27 s (160 k-points) on 16 vCPUs (AMD EPYC), summing to 49 s.", "PBEsol+U single point, 2 runs (22 atoms, 24 k-points, spin-polarised, light settings): 19 to 20 s each on 4 vCPUs (AMD EPYC).", "PBEsol+U search for the lowest filling of the orbitals, 2 runs (22 atoms, 12 k-points, spin-polarised, light settings): 21 s to 1.8 min each on 4 vCPUs (AMD EPYC).", "PBEsol+U relaxation (22 atoms, 48 k-points, spin-polarised, 7 steps): 26 s on 16 vCPUs (AMD EPYC).", "PBEsol+U single point with band energies, 2 runs (22 atoms, 160 k-points, spin-polarised): 18 s (bands at 15 k-points) and 34 s (bands at 144 k-points) on 16 vCPUs (AMD EPYC).", "PBEsol+U DFPT permittivity and Born charges with their ground state (22 atoms, 64 k-points, 64-point k-mesh for the field's response in a reduced basis, spin-polarised): 3.3 min on 16 vCPUs (AMD EPYC).", "phono3py and FourPhonon, phonon Boltzmann transport with three-phonon scattering and randomly sampled four-phonon processes, after a fit of force constants to given forces (11 atoms, 810 three-phonon q-points): 8.8 min on 16 vCPUs (AMD EPYC).", "Together these used 75 vCPU-hours."]}}